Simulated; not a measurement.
{"formula": "Ba2GeS5", "space_group": "Cm", "property": "infrared spectrum", "method": {"name": "r²SCAN+rVV10, from the harmonic vibrations at Γ and the Born charges, with the response to a field in r²SCAN", "program": "dft", "known_error": "In our tests of r²SCAN on 200 measured infrared and Raman lines of 41 crystals, half of the frequencies were within 1.6% and nine in ten within 7%, soft ones worst, but no intensity was compared with a measurement."}, "notes": ["By symmetry, the optical modes are 12A′ + 9A″, seen in both Raman and infrared spectra.", "Only a few kinds of bond are examined in naming a mode's motion, so it may also stretch others.", "The lines are at their harmonic, transverse frequencies. Stability away from Γ wasn't calculated. Intensities are areas, averaged over directions and for a mole of the formula as it's written. A relative one has the largest as 100. Brackets give the direction of the field that is absorbed. Only the main shares of the kinetic energy are given.", "The remaining notes are on the crystal's structure and ground state.", "The gap in r²SCAN+rVV10 is typically 20 to 30% too narrow, by our tests."], "caution": "Some of these results are doubtful; see the notes after them.", "values": {"infrared_active_lines": 21, "strongest_line_cm-1": 428, "its_intensity_km_per_mol": 247, "total_intensity_km_per_mol": 1849, "highest_polar_longitudinal_frequency_cm-1": 494, "lines": [{"frequency_cm-1": 46, "symmetry": "A″ (∥ b)", "relative_intensity": 5, "raman_active": true, "kinetic_energy": "Ba 83%, S 16%"}, {"frequency_cm-1": 61, "symmetry": "A′ (⊥ b)", "relative_intensity": 19, "raman_active": true, "kinetic_energy": "Ba 73%, S 19%"}, {"frequency_cm-1": 74, "symmetry": "A′ (⊥ b)", "relative_intensity": 42, "raman_active": true, "kinetic_energy": "Ba 59%, S 27%"}, {"frequency_cm-1": 76, "symmetry": "A″ (∥ b)", "relative_intensity": 29, "raman_active": true, "kinetic_energy": "S 45%, Ba 45%"}, {"frequency_cm-1": 87, "symmetry": "A′ (⊥ b)", "relative_intensity": 26, "raman_active": true, "kinetic_energy": "S 64%, Ba 21%, Ge 15%"}, {"frequency_cm-1": 92, "symmetry": "A″ (∥ b)", "relative_intensity": 4, "raman_active": true, "kinetic_energy": "Ba 70%, S 30%"}, {"frequency_cm-1": 110, "symmetry": "A′ (⊥ b)", "relative_intensity": 45, "raman_active": true, "kinetic_energy": "S 55%, Ba 26%, Ge 19%"}, {"frequency_cm-1": 114, "symmetry": "A″ (∥ b)", "relative_intensity": 8, "raman_active": true, "kinetic_energy": "S 64%, Ba 27%", "motion": "turns GeS₅ groups"}, {"frequency_cm-1": 141, "symmetry": "A″ (∥ b)", "relative_intensity": 0, "raman_active": true, "kinetic_energy": "S 96%", "motion": "bends GeS₅ groups"}, {"frequency_cm-1": 147, "symmetry": "A′ (⊥ b)", "relative_intensity": 23, "raman_active": true, "kinetic_energy": "S 85%", "motion": "bends GeS₅ groups"}, {"frequency_cm-1": 159, "symmetry": "A″ (∥ b)", "relative_intensity": 67, "raman_active": true, "kinetic_energy": "S 86%", "motion": "turns GeS₅ groups"}, {"frequency_cm-1": 167, "symmetry": "A″ (∥ b)", "relative_intensity": 5, "raman_active": true, "kinetic_energy": "S 86%", "motion": "bends GeS₅ groups"}, {"frequency_cm-1": 182, "symmetry": "A′ (⊥ b)", "relative_intensity": 1, "raman_active": true, "kinetic_energy": "S 90%", "motion": "bends GeS₅ groups"}, {"frequency_cm-1": 193, "symmetry": "A′ (⊥ b)", "relative_intensity": 96, "raman_active": true, "kinetic_energy": "S 73%, Ge 26%", "motion": "bends GeS₅ groups"}, {"frequency_cm-1": 203, "symmetry": "A′ (⊥ b)", "relative_intensity": 58, "raman_active": true, "kinetic_energy": "S 85%", "motion": "bends GeS₅ groups"}, {"frequency_cm-1": 229, "symmetry": "A″ (∥ b)", "relative_intensity": 48, "raman_active": true, "kinetic_energy": "S 82%, Ge 17%", "motion": "bends GeS₅ groups"}, {"frequency_cm-1": 321, "symmetry": "A′ (⊥ b)", "relative_intensity": 35, "raman_active": true, "kinetic_energy": "S 78%, Ge 22%", "motion": "stretches Ge–S"}, {"frequency_cm-1": 379, "symmetry": "A′ (⊥ b)", "relative_intensity": 57, "raman_active": true, "kinetic_energy": "S 93%", "motion": "stretches Ge–S symmetrically"}, {"frequency_cm-1": 409, "symmetry": "A′ (⊥ b)", "relative_intensity": 80, "raman_active": true, "kinetic_energy": "S 67%, Ge 33%", "motion": "stretches Ge–S antisymmetrically"}, {"frequency_cm-1": 428, "symmetry": "A″ (∥ b)", "relative_intensity": 100, "raman_active": true, "kinetic_energy": "S 63%, Ge 37%", "motion": "stretches Ge–S antisymmetrically"}, {"frequency_cm-1": 494, "symmetry": "A′ (⊥ b)", "relative_intensity": 2, "raman_active": true, "kinetic_energy": "S 100%", "motion": "stretches S–S"}]}, "structure": {"cell": {"a": 8.3, "b": 10.153, "c": 6.485, "beta": 127.5}, "sites": [["Ba", "4b", 0, 0.2395, 0], ["Ge", "2a", 0.4899, 0, 0.365], ["S", "2a", 0.2433, 0, 0.9458], ["S", "2a", 0.751, 0, 0.079], ["S", "2a", 0.7989, 0, 0.4328], ["S", "4b", 0.4846, 0.1945, 0.5062]], "relaxed_in": "r²SCAN+rVV10", "starting_structure": "a calculated one from the Alexandria database"}, "ground_state": {"method": "r²SCAN+rVV10", "program": "dft", "energy_above_hull_meV_per_atom": 88, "magnetic_order": "none"}, "notes_on_the_results": {"notes": ["The second strongest line, at 193 cm⁻¹, is 96% as strong as the strongest, so a small error could make them change places.", "The Born charges, as means over directions and each element's atoms, are 2.79 for Ba, 2.39 for Ge and −1.59 for S. A line's dipole needn't follow from the mean Born charges, since their principal values run from −2.51 to −0.55 for S."]}, "run_times": {"this_property": ["r²SCAN+rVV10 finite-difference Γ-point phonons with their ground state (8 atoms, 80 k-points): 31 s on 16 vCPUs (AMD EPYC).", "r²SCAN DFPT permittivity and Born charges with their ground state (8 atoms, 80 k-points, further k-points of its own for the field's response): 18 s on 16 vCPUs (AMD EPYC).", "Together these used 13 vCPU-minutes."]}}